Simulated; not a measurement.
{"formula": "La5RhZn4", "space_group": "P4/mmm", "property": "optical response and colour of a metal", "method": {"name": "r²SCAN", "program": "dft", "known_error": "In our tests on 21 metals, its reflectance near 633 nm missed the measured one by 4 percentage points in the median, but by 19 to 28 in copper, TiN and AuAl₂, and in an earlier test by 38 in VN."}, "notes": ["The spectrum is that of independent particles, without local fields or spin–orbit coupling. The free electrons' damping isn't calculated, but taken as 0.1 eV. The transitions between bands are smeared by 0.1 eV, and their lifetimes, which would smooth peaks and dips, are left out.", "A reflectance is a flat surface's at normal incidence, and the colour is that of its mirror reflection in daylight. They and ε are means over polarisations. The film is free-standing and has that mean ε, and the sunlight is AM1.5G. The sphere is far smaller than the wavelength, and a value for a range is a mean over photon energy. The dip is the lowest clear local minimum from 390 to 750 nm, and its place is only rough.", "r²SCAN misplaces the f levels of La, so the transitions from or to them are unreliable.", "The lowest plasmon is taken as the first energy at which ε₁ rises through zero with an ε₂ under 2, or under 5 if that zero is sharp. The strongest peak of energy loss can lie far higher. Over 8 eV ε₁ often grazes zero, so the plasmon can be many eV wide, and another zero could have counted. Its energy hasn't been tested against measurement."], "structure": {"cell": {"a": 3.723, "c": 18.538}, "sites": [["La", "1a", 0, 0, 0], ["La", "2g", 0, 0, 0.2034], ["La", "2g", 0, 0, 0.4106], ["Rh", "1d", 0.5, 0.5, 0.5], ["Zn", "2h", 0.5, 0.5, 0.1019], ["Zn", "2h", 0.5, 0.5, 0.3035]], "relaxed_in": "r²SCAN", "starting_structure": "a calculated one from the Alexandria database"}, "values": {"unscreened_plasma_energy_of_free_electrons_eV": 3.53, "least_unscreened_plasma_energy_over_polarisations_eV": 2.64, "polarisation_of_plasmon_and_onset": "across c", "lowest_plasmon_eV": 11.63, "interband_onset_eV": null, "reflectance_percent": {"450 nm": 58, "550 nm": 59, "633 nm": 54, "650 nm": 55}, "permittivity_at_633_nm": {"ε1": -1.1, "ε2": 19}, "dip_in_reflectance": {"wavelength_nm": 630, "reflectance_percent": 54}, "interband_ε2": {"0.5 eV": 67, "0.75 eV": 47, "1 eV": 39, "1.25 eV": 34, "1.5 eV": 23, "2 eV": 20, "3 eV": 8.8, "5 eV": 7.1}, "plasmonic_quality_−ε1/ε2_at_633_nm": 0.05, "colour_CIELAB": {"L*": 81, "a*": -5, "b*": 0, "C*": 5}, "sunlight_absorbed_by_an_opaque_piece_percent": 38, "daylight_through_a_10_nm_film_percent": 21, "width_of_hyperbolic_range_eV": 0.0, "absorption_of_a_small_sphere_in_water_um2_per_um3": {"400 to 700 nm": 19, "700 to 1350 nm": 5.3}, "mean_interband_ε2_from_800_to_2500_nm": 40}, "ground_state": {"method": "r²SCAN", "program": "dft", "energy_above_hull_meV_per_atom": 40, "magnetic_order": "none"}, "notes_on_the_results": {"notes": ["The free electrons' plasma energy is 3.53 eV (3.9 across c and 2.6 along c). The plasmon is given for light polarised across c, where the crystal conducts best. With the transitions between bands, the lowest plasmon lies at 11.63 eV, where that polarisation's ε₁ rises through zero and ε₂, with the free electrons' part, is 0.51.", "For light polarised across c, the ε₂ of the transitions between bands is already over 1 at 0.3 eV, the lowest energy that is looked at, so no onset is given. A clear window, in which it stays under 1 just above the plasmon, is looked for only where the plasmon lies under 5 eV.", "The absorption of a small sphere of it in water has no strong, clear peak between 0.5 and 5 eV, but rises to 72 μm² per μm³ by 5 eV. The sphere's plasmon needs ε₁ near −3.5 and a small ε₂.", "From 2.11 eV to 2.17 eV, ε₁ is negative for one polarisation and positive for another. But to count as hyperbolic it has to be larger in size than ε₂ in both, and no such range is 0.05 eV wide. Within that stretch it comes nearest at 2.12 eV, where ε is −3.0 + 22i across c and 0.19 + 19i along c."]}, "run_times": {"this_property": ["r²SCAN single point with independent-particle optics (10 atoms, 256 k-points, 128-point k-mesh for the optics, 200 bands, k·p interpolation between the k-points): 2.5 min on 4 vCPUs (AMD EPYC)."]}}